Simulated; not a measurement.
{"material": "amorphous Sn₅₁In₄₉ oxide", "family": "amorphous oxide semiconductors", "design": {"base": "In", "second": "Sn", "second_percent": 51, "third": null, "third_percent": 0, "fourth": null, "fourth_percent": 0}, "nominal_atomic_percent": {"In": 17.79, "O": 63.7, "Sn": 18.51}, "method": "One cell of this glass, which learned potentials quenched from the melt and DFT then relaxed. One cell's values scatter about the glass's. Springs kept the hot anions from pairing. So fast a quench leaves more disorder than a real glass has, and the composition may really crystallise or unmix. VASP then calculated the cells in r²SCAN+rVV10 at one k-point, without spin. A cell counts as relaxed if no force is over 0.15 eV/Å. A learned potential proposes how the ions follow a strain or a field, and directions in which it slides are pinned. That can leave one cell's modulus a fifth too high. The moduli are Voigt's averages, an upper bound. Neighbours are counted within 1.32 times the cation's usual distance to its three nearest anions, and their means are over the cations. The mean bond length averages each kind of bond's median. The formation energy is from the elements' crystals and molecules, whose runs had their own cutoff and k-meshes, with no correction. The electrons' responses are plain r²SCAN's. ε∞ is from our DFT code, by perturbation theory on a 3×3×3 mesh, with the cells as VASP had relaxed them. The ions' part of κ is VASP's, with Born charges from a finite field at one k-point. The spectrum is VASP's, of independent electrons on a 3×3×3 mesh, with the empty bands raised by HSE06's shift. Tauc's line is fitted where α is 30,000 to 200,000 per cm, and no gap is given where it ends well below the cells' lowest transitions. The index is at 633 nm, from our DFT code's ε∞, with that spectrum's dispersion.", "check_against_measurements": {"summary": "Against measurements on dense films and bulk glasses of oxides and oxynitrides, this method's mean error, and its root-mean-square error in a change, were: density 1% low and 5% (45 cases); Young's modulus 18% low and 21% (29 cases); index 1% high and 3% (34 cases); dielectric constant κ 3% low and 37% (76 cases); Tauc gap 13% low and 23% (31 cases, and 1 with no value). Over amorphous materials of all sorts, they were 1% high and 2% for 50 bond lengths, and 1% high and 13% for 53 coordination numbers. No formation energy or thermal conductivity was compared. Those cases had ε∞ from VASP's finite field at one k-point, so the index and κ with our DFT code's ε∞ haven't been compared with measurements.", "properties": {"density": {"bar": "met", "least_change_taken_as_resolved": "12%"}, "Young's modulus": {"bar": "missed, with an error in a change of 21% (23% among films), against a bar of 11% and 64% for predicting no change", "least_change_taken_as_resolved": "26%"}, "refractive index": {"bar": "missed, with an error in a change of 4.1% among films, against a bar of 3.5% and 19% for predicting no change", "least_change_taken_as_resolved": "7%"}, "dielectric constant κ": {"bar": "missed, with an error in a change of 37% (45% among films), against a bar of 15% and 90% for predicting no change", "least_change_taken_as_resolved": "57%"}, "mean bond length": {"bar": "missed, with an error in a change of 2.7% among films, against a bar of 2% and 22% for predicting no change", "least_change_taken_as_resolved": "4%"}, "mean coordination number": {"bar": "missed, with an error in a change of 13% (15% among films), against a bar of 10% and 69% for predicting no change", "least_change_taken_as_resolved": "17%"}}}, "atoms_in_the_cell": {"In": 18, "O": 65, "Sn": 19}, "density_g_per_cm3": 6.804, "youngs_modulus_gpa": 131.303, "mean_coordination": 5.73, "mean_bond_length_angstrom": 2.106, "formation_energy_ev_per_atom": -1.79, "static_dielectric_constant": 14.112, "refractive_index": 2.169, "bulk_modulus_gpa": 132.37, "shear_modulus_gpa": 49.189, "electronic_dielectric_constant": 4.437, "hse06_gap_between_levels_at_gamma_ev": 1.83, "failures": [], "structure_from_the_learned_potential": {"cubic_cell_side_angstrom": 10.957, "positions_angstrom": {"In": [[9.225, 4.055, 7.784], [4.66, 5.42, 2.369], [6.456, 4.555, 9.936], [10.377, 8.054, 9.46], [7.613, 3.448, 4.886], [2.572, 3.451, 0.827], [10.876, 2.061, 5.729], [3.939, 6.843, 10.053], [5.811, 0.605, 5.041], [7.635, 5.498, 2.361], [1.991, 8.424, 4.03], [8.609, 0.653, 2.773], [5.578, 2.482, 2.16], [10.178, 5.963, 4.709], [10.637, 9.579, 1.389], [5.415, 9.829, 7.841], [0.588, 0.217, 8.93], [2.692, 4.342, 4.557]], "O": [[2.87, 4.244, 6.705], [3.523, 8.755, 9.06], [4.625, 10.213, 0.899], [9.241, 8.647, 0.064], [7.113, 1.307, 0.973], [5.93, 6.56, 10.171], [6.097, 4.279, 1.012], [6.511, 5.081, 7.591], [5.955, 7.015, 2.191], [8.427, 7.043, 8.774], [2.749, 6.279, 3.196], [0.141, 3.966, 6.742], [3.267, 5.44, 0.578], [10.011, 1.648, 8.964], [4.155, 8.537, 3.802], [0.808, 9.516, 10.375], [8.928, 6.947, 3.267], [2.153, 3.234, 9.661], [2.412, 0.526, 9.861], [7.676, 0.765, 9.427], [5.898, 2.676, 5.832], [1.922, 10.499, 4.563], [5.028, 0.328, 9.342], [0.394, 6.72, 10.817], [4.468, 0.935, 3.303], [8.376, 5.98, 0.437], [5.582, 7.802, 7.139], [7.134, 1.684, 3.716], [6.332, 4.339, 3.475], [9.886, 0.075, 5.992], [4.562, 5.31, 5.237], [9.844, 9.897, 8.294], [1.145, 1.417, 7.281], [1.536, 9.825, 7.204], [4.162, 2.165, 0.432], [0.692, 4.761, 1.407], [9.408, 9.768, 3.201], [3.132, 7.995, 0.707], [0.749, 8.036, 2.369], [10.702, 4.791, 9.113], [8.737, 5.406, 6.179], [2.158, 2.088, 4.828], [6.757, 7.112, 4.94], [2.879, 7.577, 5.88], [8.283, 3.647, 9.642], [3.84, 1.843, 7.37], [4.325, 10.408, 6.112], [0.192, 7.871, 5.039], [10.17, 1.801, 3.778], [6.624, 9.809, 3.744], [9.092, 4.327, 3.521], [4.853, 3.656, 8.967], [6.629, 9.202, 9.442], [8.673, 8.368, 6.094], [3.669, 3.633, 2.776], [6.969, 10.828, 6.717], [9.742, 0.557, 0.985], [0.661, 4.532, 4.157], [9.6, 3.329, 0.943], [0.283, 7.561, 7.674], [1.877, 10.458, 1.789], [8.745, 2.425, 6.522], [1.371, 2.24, 2.036], [2.544, 6.167, 8.622], [6.981, 9.208, 1.055]], "Sn": [[4.871, 3.927, 6.938], [8.619, 0.56, 7.598], [10.125, 5.096, 0.003], [3.812, 1.933, 9.385], [10.542, 9.172, 6.454], [2.763, 9.879, 0.044], [2.452, 0.905, 3.129], [1.738, 6.61, 1.422], [10.75, 3.368, 2.706], [5.402, 8.961, 2.307], [6.361, 10.76, 10.73], [1.518, 4.375, 8.163], [8.126, 8.522, 4.144], [7.516, 7.761, 10.542], [4.788, 7.3, 5.319], [2.648, 0.563, 6.285], [8.85, 1.867, 10.648], [2.251, 7.964, 7.696], [7.445, 6.831, 6.98]]}}, "structure_relaxed_by_dft": {"cubic_cell_side_angstrom": 10.938, "positions_angstrom": {"In": [[9.189, 4.059, 7.774], [4.654, 5.419, 2.358], [6.435, 4.545, 9.925], [10.355, 8.049, 9.435], [7.589, 3.451, 4.883], [2.571, 3.443, 0.823], [10.854, 2.076, 5.711], [3.936, 6.83, 10.034], [5.797, 0.602, 5.036], [7.625, 5.481, 2.359], [1.981, 8.409, 4.021], [8.589, 0.646, 2.767], [5.576, 2.481, 2.164], [10.174, 5.937, 4.713], [10.63, 9.571, 1.387], [5.398, 9.816, 7.829], [0.586, 0.233, 8.923], [2.69, 4.326, 4.552]], "O": [[2.857, 4.205, 6.697], [3.515, 8.743, 9.049], [4.617, 10.199, 0.889], [9.232, 8.627, 0.076], [7.104, 1.32, 0.965], [5.923, 6.549, 10.162], [6.1, 4.271, 1.019], [6.503, 5.076, 7.585], [5.953, 7.019, 2.174], [8.415, 7.029, 8.76], [2.748, 6.262, 3.2], [0.126, 3.992, 6.719], [3.267, 5.428, 0.57], [9.999, 1.665, 8.948], [4.141, 8.522, 3.786], [0.814, 9.495, 10.345], [8.921, 6.918, 3.267], [2.137, 3.221, 9.649], [2.413, 0.533, 9.85], [7.684, 0.733, 9.414], [5.886, 2.662, 5.838], [1.903, 10.481, 4.555], [5.034, 0.341, 9.322], [0.418, 6.718, 10.783], [4.463, 0.913, 3.29], [8.37, 5.968, 0.436], [5.559, 7.786, 7.135], [7.118, 1.685, 3.71], [6.307, 4.352, 3.49], [9.866, 0.08, 5.963], [4.551, 5.308, 5.26], [9.825, 9.885, 8.274], [1.133, 1.427, 7.266], [1.536, 9.812, 7.198], [4.171, 2.163, 0.434], [0.692, 4.767, 1.42], [9.395, 9.747, 3.195], [3.144, 7.981, 0.717], [0.737, 8.016, 2.364], [10.675, 4.759, 9.113], [8.706, 5.394, 6.158], [2.16, 2.083, 4.813], [6.742, 7.1, 4.928], [2.867, 7.564, 5.872], [8.231, 3.609, 9.607], [3.835, 1.812, 7.36], [4.312, 10.372, 6.091], [0.187, 7.853, 5.023], [10.16, 1.777, 3.76], [6.609, 9.792, 3.757], [9.077, 4.3, 3.507], [4.826, 3.663, 8.949], [6.603, 9.173, 9.435], [8.655, 8.356, 6.087], [3.664, 3.62, 2.769], [6.952, 10.808, 6.705], [9.736, 0.563, 0.977], [0.664, 4.502, 4.146], [9.599, 3.33, 0.922], [0.276, 7.536, 7.649], [1.873, 10.432, 1.782], [8.726, 2.422, 6.51], [1.366, 2.225, 2.018], [2.543, 6.148, 8.599], [6.986, 9.217, 1.07]], "Sn": [[4.864, 3.934, 6.925], [8.602, 0.561, 7.575], [10.127, 5.109, 0.016], [3.808, 1.931, 9.371], [10.527, 9.164, 6.432], [2.763, 9.858, 0.034], [2.449, 0.898, 3.116], [1.744, 6.603, 1.423], [10.729, 3.348, 2.691], [5.394, 8.961, 2.304], [6.354, 10.744, 10.713], [1.506, 4.363, 8.149], [8.116, 8.497, 4.131], [7.503, 7.751, 10.54], [4.774, 7.295, 5.308], [2.639, 0.562, 6.272], [8.832, 1.869, 10.626], [2.239, 7.949, 7.686], [7.427, 6.827, 6.969]]}}, "run_times": ["r²SCAN response to a field in our DFT code, 4 runs (99 to 102 atoms): 29 to 30 s each on one H100."]}